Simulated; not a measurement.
{"formula": "SrNi9P5", "space_group": "P6_3/mmc", "property": "electric field gradients and quadrupole couplings", "method": {"name": "r²SCAN", "program": "our DFT code", "known_error": "In our tests on 74 crystals, 83 quadrupole couplings of various elements lay typically 10% from the measured ones, and within 25% four times in five, though small ones can be far off."}, "notes": ["The gradients are for atoms at rest. Vzz is the tensor's principal value of largest size. A coupling is the size of eQVzz/h, for the isotope's tabulated quadrupole moment Q (Stone, IAEA, INDC(NDS)-0833, 2021). A site's number counts its element's sites in the structure's order."], "caution": "Some of these results are doubtful; see the notes after them.", "values": {"sites": {"Sr": {"Vzz_1e21_V_per_m2": -1.03, "asymmetry": 0.0, "isotope": "87Sr", "quadrupole_coupling_size_MHz": 7.63, "highest_NQR_line_MHz": 1.27}, "Ni1": {"Vzz_1e21_V_per_m2": 2.07, "asymmetry": 0.1, "Vzz_axis": "at right angles to c", "isotope": "61Ni", "quadrupole_coupling_size_MHz": 8.12, "highest_NQR_line_MHz": 4.06}, "Ni2": {"Vzz_1e21_V_per_m2": -1.36, "asymmetry": 0.43, "Vzz_axis": "towards a neighbouring Ni", "isotope": "61Ni", "quadrupole_coupling_size_MHz": 5.32, "highest_NQR_line_MHz": 2.74}, "P1": {"Vzz_1e21_V_per_m2": 0.92, "asymmetry": 0.0}, "P2": {"Vzz_1e21_V_per_m2": 4.4, "asymmetry": 0.59}}}, "structure": {"cell": {"a": 6.458, "c": 10.688}, "sites": [["Sr", "2a", 0, 0, 0], ["Ni", "6h", 0.2029, 0.4058, 0.25], ["Ni", "12k", 0.4642, 0.9284, 0.6077], ["P", "4f", "1/3", "2/3", 0.0611], ["P", "6h", 0.8263, 0.6526, 0.25]], "relaxed_in": "r²SCAN", "starting_structure": "a calculated one from the Materials Project"}, "ground_state": {"method": "r²SCAN", "program": "our DFT code", "energy_above_hull_meV_per_atom": 0, "magnetic_order": "none"}, "notes_on_the_results": {"notes": ["At Ni2, a coarser mesh of k-points changes the gradient by 5%.", "By Löwdin's projections, Ni1's d orbitals hold 8.89 electrons, and dxy + dx²−y² − (dxz + dyz)/2 − dz² is +0.07, with z along the axis of Vzz; Ni2's d orbitals hold 8.89 electrons, and dxy + dx²−y² − (dxz + dyz)/2 − dz² is +0.02, with z along the axis of Vzz. These counts move charge from anions to cations, so they compare only between sites with like neighbours, and to about 0.03 electron. A positive imbalance makes Vzz more positive, but uneven p orbitals, which aren't counted, often outweigh it.", "The gradient at Ni1 and Ni2 is less sure than the known error says. In our repeats of gradients over 0.3 × 10²¹ V/m² that passed our other checks, our DFT code's and VASP's sizes differed by over a quarter at 17 of 48 sites of Ni and 12 of 44 of Ir, against 4% of all others.", "At Sr, P1 and P2, a coarser mesh of k-points may change the gradient by up to a quarter, or by 0.04 × 10²¹ V/m² where it is small."]}, "run_times": {"this_property": ["Our DFT code, r²SCAN single point with electric field gradients, 2 runs (30 atoms): 13 s (196 k-points) and 20 s (320 k-points) on 16 vCPUs (AMD EPYC).", "Our DFT code, r²SCAN single point (30 atoms, 320 k-points): 32 s on 16 vCPUs (AMD EPYC).", "Together these used 17 vCPU-minutes."]}}